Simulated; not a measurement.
{"property": "core-level binding energies and their shifts (XPS)", "surface": "hydroxylated anatase TiO₂(001), with 4.7 terminal OH per nm²", "species": "What this step leaves on the surface.", "step": "Surface group's replacement, on hydroxylated anatase TiO₂(001), with 4.7 terminal OH per nm²: H₂O₂ replaces a surface OH with OOH, releasing H₂O", "equation": "OH* + H₂O₂ → OOH* + H₂O", "notation": "A star marks what is bound to the surface.", "molecules": ["H₂O₂, hydrogen peroxide", "H₂O, water"], "structure_from": "r²SCAN+rVV10 in our DFT code relaxed it, after a search with a learned potential. In that functional the step's energy is -0.35 eV, where a negative one is downhill. That doesn't show that the step occurs, and the product may have lower forms.", "series": ["Core levels after a step on several surfaces: H₂O₂ replaces a surface OH with OOH, releasing H₂O, changing the surface", "Core levels after a step on hydroxylated anatase TiO₂(001), with 4.7 terminal OH per nm²: HY replaces a surface OH with Y, releasing H₂O, changing the molecule HY"], "slab": "The slab was cut from the bulk crystal, with 4 trilayers, of which the lowest 2 are held. Split water has opened every third row of its Ti–O–Ti bridges, at places that were sought with the learned potential PET-MAD and ranked in r²SCAN+rVV10. Its back has the same ending, which is held too. Here its cell has 79 O, 36 Ti and 12 H in all, on 1.28 nm², which makes 0.78 of the added species per nm². The spacing of the opened rows is this cell's, and the slab leaves out the real clean face's reconstruction. One OH in six gives no hydrogen bond.", "definition": "A binding energy is the energy that takes one electron out of that atom's core shell, with the other electrons relaxed and the nuclei held, as in the main line of an X-ray photoelectron spectrum (XPS). It counts from the clean face's vacuum level, with the substrate's own lines held where they are on the clean face, as spectra are aligned in practice. A measured spectrum counts from the sample's Fermi level, and so lies several eV lower, so it's the distances between the lines here, the substrate's included, that compare with one. A shift is this line less the other, so that a positive one is a higher binding energy. Its initial-state part is the change in the depth of the shell's Kohn–Sham level without a hole, and its final-state part is the rest, which is negative where the hole is better screened. Satellites, multiplets and vibrations are left out.", "method": "Plane-wave PAW DFT in VASP 6.6.1, in r²SCAN, HSE06 and PBEsol, all on that one structure, with a cutoff of 450 eV, real-space projectors, Gaussian smearing of 0.05 eV, a shifted 2×2 mesh, and the Coulomb kernel cut off across the vacuum. The PAW files are O, Ti_sv and H. Each energy is the difference of two self-consistent total energies, with and without the hole (ΔSCF). The hole is spherical and has no spin, and the rest of the core is frozen. The runs have no spin. The electron leaves the slab. Our own classical correction turns the thin slab, with a hole in every cell, into a thick solid with one hole. It treats the hole as a charge in a layered dielectric (after Komsa and Pasquarello, Phys. Rev. Lett. 110, 095505, 2013), whose permittivity is the slab's own answer to a field in r²SCAN. With a hole the bands' fillings are held, with few or no empty bands, so VASP's warnings of too few bands and of their order are expected. The energy is minimised until a step gains under 3 meV, or for at most 16 steps (twice, if those still gain over 30), in PBEsol from the ground state's orbitals, and then in each other functional from the last one's. That aims at the state which grows out of the ground state, though where the hole pulls an empty level down, electrons can drift into it. HSE06 took one point of that mesh, plus r²SCAN's change from there to the whole mesh. Charges are Bader's, from critic2, and count the hole's own. They're only a rough guide to a shift, since a hole makes its atom's basin swell, and the border between two atoms of one element moves easily. So a species' gain of Bader electrons overstates what the hole draws from the slab, most of all where its atom is bonded to the surface. A bond here is a distance within about 0.4 Å of the sum of two covalent radii.", "scale": "The calculation gives only differences, so each functional is made to match one measured line of each element, which no shift depends on: O 1s at 539.9 eV in H2O gas (as given by Ozaki et al., 2016); Ti 2p3/2 at 453.8 eV from the Fermi level in titanium (as given by the X-Ray Data Booklet), with HSE06 made to match r²SCAN on TiCl4 gas instead. ", "known_errors": "Our lab check was on OH, water and small molecules on oxides, half of them on TiO₂. r²SCAN missed 14 measured shifts between two lines of one element in one sample by 0.30 eV on average, or 11% of their mean size (HSE06 by 0.31 eV and PBEsol by 0.29 eV), and by 1.1 at most, and had the right sign in 14 of the 14 of 0.2 eV or more. It missed 4 distances between lines of unlike elements by 0.34 eV on average, or 0.16% (HSE06 by 0.26 eV and PBEsol by 0.53 eV), and by 0.5 at most. That met our own marks. A transition metal's own line in a compound is less sure: r²SCAN missed 6 measured shifts of Ti, Cr, Fe and Co between gases by 0.45 eV on average, or 18% (HSE06 by 0.30 eV). The scale of Ti is set in a metallic crystal, and carries over to other materials less well. On such scales r²SCAN's binding energies of gases were off from measurements by -0.1 to +0.1 eV for Sn, -1.2 to -0.3 eV for Ti, -1.1 to -0.3 eV for Cr, +0.3 to +0.4 eV for Fe and +0.2 to +0.9 eV for Co (at most 0.3%), and no other element was tested. A distance between such a line and another element's has that error too, and shifts between like compounds should be surer. On the molecules by which we chose the PAW files, r²SCAN's shifts differed on average from those of all-electron PySCF, whose whole core relaxes, by 0.03 eV for O (2%; 8 molecules; 0.05 eV in the final-state part alone) and 0.09 eV for Ti (3%; 3 molecules; 0.10 eV in the final-state part alone). In tests on a few insulators and semiconductors, a line moved by 0.03 eV on average and 0.16 at most with the holes twice as far apart, at the same coverage (21 holes, in PBEsol); by 0.03 eV on average and 0.10 at most with a thicker slab (9 holes, in PBEsol); by 0.01 eV on average and 0.08 at most with a finer k-mesh (15 holes, in PBEsol); by 0.03 eV on average and 0.13 at most with a cutoff of 600 eV and exact projectors (9 holes, in r²SCAN). Between our thin slabs of one compound, the distance of the substrate's own lines from each other varies by up to about 0.4 eV (0.7 in SrTiO₃). No shift of a surface species from a free molecule was checked against measurements, and such a one also has the error of the face's vacuum level. The lines are for this coverage, and include the field of the species in the other cells. In three PBEsol tests outside metals, a quarter of the coverage moved a line by 0.14 to 0.37 eV, or 14 to 27% of the species' change to the vacuum level. A line also depends on its structure: bonds 0.02 Å shorter moved one molecule's Hf 4f by 0.22 eV.", "substrate": {"about": "Its own lines are of a hole on one atom near the clean slab's middle, which is only 5 Å under its outermost atoms, moved by their initial-state shifts to the mean of that element's atoms there.", "binding_energy_eV": {"Ti 2p3/2": {"r²SCAN": 463.5, "HSE06": 463.84, "PBEsol": 463.03}, "O 1s": {"r²SCAN": 535.65, "HSE06": 535.76, "PBEsol": 535.69}}, "standard_deviation_of_those_atoms'_levels_in_r²SCAN_eV": {"Ti": 0.06, "O": 0.12}, "electronic_permittivity_in_the_slab's_middle_in_r²SCAN": 5.6, "change_of_the_vacuum_level_from_the_clean_face's_in_r²SCAN_eV": -0.09}, "lines": [{"line": "O 1s", "atom": "O1", "which_is": "O in HO2, bonded to O, and to Ti of the surface", "atoms_like_it_with_itself": 1, "bond_lengths_ang": {"O": [1.45], "surface Ti": [1.88]}, "hydrogen_bonds": ["accepted from O, 2.24 Å from the H"], "height_over_the_clean_face's_outermost_heavy_atom_ang": 0.1, "doubt": "Its energy was slow to settle, probably as electrons drifted into a level that the hole pulls down. So every functional's value may include some or all of that transfer, and a measured line may be split, or lie higher. ", "binding_energy_eV": {"r²SCAN": 537.97, "HSE06": 538.08, "PBEsol": 538.03}, "shifts": [{"from": "the substrate's own line", "eV": {"r²SCAN": 2.32, "HSE06": 2.33, "PBEsol": 2.35}, "initial-state_part_in_r²SCAN_eV": 1.37, "final-state_part_in_r²SCAN_eV": 0.95}, {"from": "free H2O2's O bonded to H and O", "eV": {"r²SCAN": -2.9, "HSE06": -2.81, "PBEsol": -2.94}, "initial-state_part_in_r²SCAN_eV": 0.43, "final-state_part_in_r²SCAN_eV": -3.33}], "in_r²SCAN": {"bader_charge_without_and_with_the_hole_e": [-0.52, -0.26], "species'_gain_of_bader_electrons_with_the_hole": 0.44, "correction_for_the_hole's_images_already_included_eV": 2.41}}, {"line": "O 1s", "atom": "O2", "which_is": "O in HO2, bonded to H and O, and to Ti of the surface", "atoms_like_it_with_itself": 1, "bond_lengths_ang": {"H": [1.01], "O": [1.45], "surface Ti": [2.08]}, "hydrogen_bonds": ["donated to O, 1.65 Å from the H"], "height_over_the_clean_face's_outermost_heavy_atom_ang": 0.4, "doubt": "Its energy was slow to settle, probably as electrons drifted into a level that the hole pulls down. So every functional's value may include some or all of that transfer, and a measured line may be split, or lie higher. ", "binding_energy_eV": {"r²SCAN": 539.2, "HSE06": 539.3, "PBEsol": 539.22}, "shifts": [{"from": "the substrate's own line", "eV": {"r²SCAN": 3.55, "HSE06": 3.54, "PBEsol": 3.53}, "initial-state_part_in_r²SCAN_eV": 2.35, "final-state_part_in_r²SCAN_eV": 1.2}, {"from": "free H2O2's O bonded to H and O", "eV": {"r²SCAN": -1.68, "HSE06": -1.6, "PBEsol": -1.75}, "initial-state_part_in_r²SCAN_eV": 1.41, "final-state_part_in_r²SCAN_eV": -3.09}], "in_r²SCAN": {"bader_charge_without_and_with_the_hole_e": [-0.69, -0.44], "species'_gain_of_bader_electrons_with_the_hole": 0.42, "correction_for_the_hole's_images_already_included_eV": 2.43}}, {"line": "Ti 2p3/2", "atom": "Ti3", "which_is": "surface Ti bonded to 4 O, and to 2 O of the species", "atoms_like_it_with_itself": 1, "bond_lengths_ang": {"O": [1.77, 2.01, 2.02, 2.04], "species O": [1.88, 2.08]}, "height_over_the_clean_face's_outermost_heavy_atom_ang": -1.4, "binding_energy_eV": {"r²SCAN": 463.16, "HSE06": 463.36, "PBEsol": 462.73}, "shifts": [{"from": "the substrate's own line", "eV": {"r²SCAN": -0.34, "HSE06": -0.48, "PBEsol": -0.3}, "initial-state_part_in_r²SCAN_eV": -0.59, "final-state_part_in_r²SCAN_eV": 0.25}], "in_r²SCAN": {"bader_charge_without_and_with_the_hole_e": [2.25, 2.04], "correction_for_the_hole's_images_already_included_eV": 2.29}}], "agreement_of_the_functionals": {"shifts_whose_sign_they_agree_on": 5, "shifts_whose_sign_they_disagree_on": 0, "their_mean_span": "0.10 eV, or 5% of the shifts' mean size"}, "clean_face's_top_atoms'_binding_energies_in_r²SCAN_eV": ["O bonded to H and Ti, 0.1 Å deep: 536.17", "O bonded to H and Ti, 0.1 Å deep: 536.97", "Ti bonded to 5 O, 1.7 Å deep: 463.21", "O bonded to 2 Ti, 0.9 Å deep: 535.73", "O bonded to 3 Ti, 1.9 Å deep: 535.79", "O bonded to 3 Ti, 3.5 Å deep: 535.63"], "structure": {"about": "In Å, with z along the outward normal. The atoms with lines are numbered, and the rest of the species and the slab's nearest atoms follow.", "cell_ang": [[11.325, 0.0, 0.0], [0.0, 11.325, 0.0], [0.0, 0.0, 22.0]], "atoms": ["O1 0.00 0.00 0.00", "O2 1.42 -0.13 0.26", "Ti3 0.80 0.80 -1.50", "H 1.52 -1.12 0.08", "O 0.81 8.79 -0.38", "O 0.87 2.52 -1.05", "H -0.08 9.02 -0.08", "O -1.12 0.72 -2.08", "O 2.73 0.52 -2.02", "O 0.82 0.44 -3.51", "H -2.18 0.06 0.49", "O -2.94 -0.12 -0.09", "H 4.59 9.60 -0.12", "Ti -1.06 0.44 -4.00", "Ti 2.69 0.41 -4.00", "O 4.66 11.16 -0.08", "Ti 0.84 7.51 -1.71", "Ti 0.83 4.20 -1.80", "H -2.97 -1.69 -0.16", "O 4.56 8.61 -0.24", "O 2.70 7.71 -2.11", "Ti -2.98 0.91 -1.64"]}, "run_times": ["the ground state of a slab in VASP, in PBEsol and then r²SCAN, with its answer to a field (127 atoms): 1,347 s on 16 vCPUs (AMD EPYC).", "the ground state of a slab in VASP, in PBEsol and then r²SCAN and then HSE06 (127 atoms): 3,085 s on 16 vCPUs (AMD EPYC).", "a core hole of a slab in VASP, in PBEsol and then r²SCAN, 3 runs (127 atoms): 815 to 909 s each on 16 vCPUs (AMD EPYC, Intel Xeon).", "a core hole of a slab in VASP, in PBEsol and then r²SCAN and then HSE06, 3 runs (127 atoms): 2,468 to 3,119 s each on 16 vCPUs (AMD EPYC)."]}